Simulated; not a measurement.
{"formula": "BaPbSe2", "space_group": "Pmm2", "property": "orbital make-up of the electronic states", "method": {"name": "r²SCAN+rVV10, with Löwdin's projections of the states", "program": "our DFT code", "known_error": "In our tests on 61 crystals, our DFT code and VASP agreed within 0.05 eV on a centre and 1 point on a share nine times in ten, but another choice of orbitals often changes a share by 10 to 60% of itself, and typically moves a centre by 0.1 eV, or by 0.3 for an early metal's d and 0.7 for a metal's p."}, "notes": ["Our DFT code projects the states on free atoms' orbitals, made orthogonal by Löwdin's method, and our own script averages over energy, so counts and shares are approximate.", "A shell's centre is the mean energy of the middle 80% of its filled states, over all its element's atoms, and its marks are the means around their 10% and 90% points. Its count includes its share of the bonds, so a formally empty shell has one too.", "Energies are from the valence-band top, and states are counted down to −17 eV. A shell may have gaps between its marks, so its centre is a mean and needn't be a level. Weight in a distant band can pull a mark far out, and the centre too.", "The shares of the highest filled and the lowest empty state are means over any states that are degenerate with them. Those within 0.3 eV can differ, since a flatter band nearby can outweigh that state.", "The rest of the states lies in shells that aren't named, such as most elements' outer s, or in no orbital, as between the atoms. Most metals' empty p shells aren't projected on, so their neighbours' counts and shares take in part of that weight.", "The empty d shell of Ba is projected on for the shares, and not for the counts.", "The d shell of Ba is wide enough to take in part of the neighbours' states, so its weight in the filled states can be too high.", "These states are calculated without spin–orbit coupling, which would split Ba 5p, Pb 6p and Se 4p, and could mix or swap the make-up of the band edges.", "The remaining notes are on the crystal's structure and ground state.", "Without spin–orbit coupling, the gap in r²SCAN+rVV10 of a compound of Pb, Bi or Po can be far wider than the real one, as it is in PbTe and Bi₂Te₃.", "With spin–orbit coupling a gap in r²SCAN+rVV10 is usually too narrow, so it needn't be nearer the real one than the gap without."], "structure": {"cell": {"a": 4.498, "b": 6.378, "c": 4.591}, "sites": [["Ba", "1a", 0, 0, 0], ["Pb", "1d", 0.5, 0.5, 0.4778], ["Se", "1b", 0, 0.5, 0.0553], ["Se", "1c", 0.5, 0, 0.4985]], "relaxed_in": "r²SCAN+rVV10", "starting_structure": "a calculated one from the Alexandria database"}, "values": {"filled_shells": {"Ba 5p": {"electrons_per_atom": 6.0, "centre_eV": -11.98, "lower_mark_eV": -12.8, "upper_mark_eV": -10.8}, "Pb 6s": {"electrons_per_atom": 1.9, "centre_eV": -7.21, "lower_mark_eV": -8.7, "upper_mark_eV": -2.7}, "Pb 6p": {"electrons_per_atom": 1.7, "centre_eV": null, "lower_mark_eV": null, "upper_mark_eV": -1.0}, "Se 4p": {"electrons_per_atom": 5.0, "centre_eV": -1.39, "lower_mark_eV": -3.2, "upper_mark_eV": -0.6}}, "shares_within_0.3_eV_of_the_valence_band_top_percent": {"Se 4p": 66, "Pb 6s": 18, "Ba 5d": 9, "Pb 6p": 5, "the rest": 1}, "shares_within_0.3_eV_of_the_conduction_band_bottom_percent": {"Pb 6p": 79, "Se 4p": 6, "Pb 6s": 1, "the rest": 15}, "shares_of_the_highest_filled_state_percent": {"Se 4p": 56, "Pb 6s": 27, "Ba 5d": 14, "Pb 6p": 2, "the rest": 1}, "shares_of_the_lowest_empty_state_percent": {"Pb 6p": 81, "Se 4p": 2, "the rest": 16}}, "ground_state": {"method": "r²SCAN+rVV10", "program": "our DFT code", "energy_above_hull_meV_per_atom": 25, "magnetic_order": "none"}, "notes_on_the_results": {"notes": ["Part of Pb 6p lies far down, among the s bands, which pull its lower mark down to −10.1 eV, and can pull its centre too, which comes out at −2.74 eV, so neither is given as a value.", "The highest energy at which Ba 5p holds most of the states is −11.78 eV, with no empty range between that and the next filled states."]}, "run_times": {"this_property": ["Our DFT code, r²SCAN+rVV10 single point with density of states, 2 runs (4 atoms, 144 k-points, 1,404-point k-mesh for the density of states): 12 to 22 s each on 16 vCPUs.", "Of these, the runs added for the analysis of the shells (methods run: r²SCAN+rVV10) used 5.9 vCPU-minutes.", "Of these, the runs added for the analysis of the band edges (methods run: r²SCAN+rVV10) used 3.2 vCPU-minutes.", "A calculation may also rest on runs that weren't added for it."]}}